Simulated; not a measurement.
{"material": "amorphous Zr₅₀Pt₃₅P₁₅", "nominal_atomic_percent": {"P": 15.0, "Pt": 35.0, "Zr": 50.0}, "how_its_cells_were_made": "The learned potential PET-MAD-S 1.6 cooled 6 melts of about 100 atoms (starting temperature 2600 to 3000 K) at 29 to 32 K/ps, with its pressure corrected to DFT's, to 45% of their starting temperature, and then to 300 K in a few ps. VASP, in r²SCAN at one k-point, without spin, then relaxed each glass's atoms and volume at 0 K. So fast a quench leaves more disorder than a real glass has, and the composition may really crystallise or unmix.", "cell": "Number 2 of 6. One cell's values scatter about the glass's.", "atoms_in_the_cell": {"P": 16, "Pt": 35, "Zr": 51}, "structure": {"method": "A learned potential's quench, relaxed in r²SCAN by VASP.", "cubic_cell_side_angstrom": 12.454, "positions_angstrom": {"P": [[6.68, 3.16, 6.86], [9.62, 7.81, 0.17], [10.85, 2.88, 12.44], [0.82, 11.84, 8.01], [1.4, 8.74, 6.08], [3.38, 2.71, 7.87], [5.19, 6.14, 9.29], [2.1, 6.52, 12.05], [7.59, 0.45, 0.78], [10.59, 0.85, 2.93], [10.51, 0.31, 10.31], [11.85, 2.46, 7.06], [4.48, 2.61, 2.9], [9.06, 3.88, 4.3], [0.12, 5.45, 5.11], [3.61, 3.47, 11.51]], "Pt": [[8.71, 7.41, 4.56], [8.68, 7.67, 9.96], [11.45, 4.49, 1.62], [6.55, 6.68, 2.51], [7.72, 3.26, 10.86], [4.25, 8.06, 3.34], [7.75, 5.14, 6.09], [7.35, 4.62, 0.79], [0.16, 4.37, 8.84], [1.97, 2.38, 3.88], [11.17, 9.78, 0.07], [11.45, 8.72, 9.07], [5.2, 12.27, 10.13], [3.82, 7.46, 7.64], [9.89, 8.79, 2.48], [9.12, 10.26, 7.78], [7.15, 9.17, 6.13], [5.38, 8.79, 0.81], [3.91, 4.45, 4.45], [0.02, 1.37, 11.4], [3.58, 12.06, 5.14], [10.32, 5.82, 9.04], [5.39, 5.02, 11.34], [6.66, 11.7, 5.14], [4.54, 10.04, 8.81], [2.81, 3.13, 1.27], [8.67, 11.7, 2.91], [10.94, 0.05, 5.09], [1.03, 11.69, 0.77], [1.48, 7.72, 2.79], [8.18, 1.98, 8.2], [6.83, 9.95, 10.69], [2.96, 10.79, 11.0], [1.1, 8.82, 11.41], [4.52, 10.74, 2.83]], "Zr": [[12.1, 7.19, 0.96], [7.07, 7.14, 12.06], [11.68, 7.79, 4.44], [1.61, 3.76, 6.31], [5.43, 2.36, 9.41], [4.71, 4.84, 7.01], [2.84, 4.89, 9.5], [6.84, 11.74, 7.76], [10.38, 2.91, 9.72], [2.64, 9.38, 1.05], [10.51, 4.67, 6.54], [0.38, 6.78, 7.36], [4.18, 6.03, 1.24], [3.09, 0.38, 2.19], [4.03, 7.95, 10.86], [2.69, 6.76, 5.13], [5.28, 11.48, 0.23], [11.74, 10.79, 2.76], [11.85, 10.11, 6.67], [8.94, 2.58, 1.86], [10.3, 0.02, 0.42], [0.27, 1.78, 1.73], [4.71, 1.94, 5.63], [6.49, 8.21, 8.49], [2.8, 0.98, 11.52], [1.03, 0.56, 5.65], [1.33, 4.9, 2.82], [6.19, 0.67, 3.0], [8.31, 1.51, 5.3], [0.24, 11.24, 10.5], [0.89, 4.06, 11.89], [10.33, 0.28, 7.77], [5.97, 6.89, 5.16], [4.47, 9.66, 6.04], [5.7, 2.41, 0.39], [9.51, 7.64, 7.13], [9.73, 5.27, 11.76], [11.5, 3.03, 4.26], [9.58, 10.3, 10.33], [9.37, 10.17, 4.98], [9.27, 5.91, 2.42], [1.9, 9.27, 8.65], [1.97, 10.15, 4.1], [6.57, 4.02, 3.45], [8.22, 10.2, 0.59], [1.11, 1.86, 8.96], [6.82, 9.38, 3.31], [3.39, 12.38, 8.04], [7.86, 0.48, 10.66], [0.11, 6.61, 10.32], [7.67, 5.01, 8.89]]}}, "density": {"method": "The volume that VASP's r²SCAN gave after the learned potential's quench.", "known_error": "Against 31 measured amorphous metals it was 3% high on average, and its root-mean-square error in a change was 9%.", "g_per_cm3": 10.3}, "resistivity": {"method": "Calculated by the Kubo–Greenwood formula, in r²SCAN without spin, by our plane-wave PAW DFT code, at 500 eV on a shifted 3×3×3 mesh. The formula's delta function is broadened to a half-width of 0.1 eV at 1/e of its height. The conductivity is averaged over the axes. The structure is VASP's relaxed one, with no thermal motion, so the temperature enters only by the Fermi function. Spin–orbit coupling, localisation beyond the cell, and a real sample's impurities, voids and surfaces are left out.", "known_error": "It narrowly missed our bar on 93 measured amorphous metals with under 40% of Mn, Fe and Co. It was about 10% low on average, and the root-mean-square error of the logarithm was 26% (32% among films), against 53% for one constant. By a split made afterwards, the 71 that are based on transition metals give 21% against 28%, with 83% of clearly different pairs in the right order, where our bar is 85%. All ten that measure over 300 µΩ cm came out at 0.4 to 0.7 of that. Only one of the 93 held nitrogen, and none was a boride or phosphide of an early transition metal.", "cautions": ["Some of these results are doubtful; see the notes after them."], "at_300_k_microohm_cm": 241.0, "at_other_broadenings_microohm_cm": {"0.05 eV": 258.0, "0.2 eV": 229.0, "0.4 eV": 216.0}, "notes_on_the_results": {"cautions": ["In this cell, the program found no broadening at which the conductivity is level at 300 K.", "The ten checked alloys that were calculated at over 200 µΩ cm came out at 0.5 to 1.4 of their measured values, and mostly too low."]}}, "density_of_states": {"method": "Our sums over the same levels, in r²SCAN without spin, by our plane-wave PAW DFT code, each broadened by exp(−x²/s²) with s = 0.15 eV, and counting both spins.", "known_error": "It wasn't checked against measurements. A measured Sommerfeld coefficient is larger than the bare one, by the electrons' coupling to vibrations and spins.", "at_the_fermi_level_per_ev_and_atom": 0.62}, "run_times": ["r²SCAN ground state and Kubo–Greenwood sums in our DFT code (102 atoms): 373 s on 16 vCPUs (AMD EPYC)."]}